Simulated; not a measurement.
{"formula": "MgHf4InN2", "space_group": "P-6m2", "property": "Bader charges", "method": {"name": "r²SCAN, with Bader's analysis of the density", "program": "our DFT code", "known_error": "In our tests on over 100 crystals, our DFT code's and VASP's mean charges of an element differed by 0.01 e in the median, and by about 0.3 e at most, in perchlorates, where our DFT code's match a calculation with all the electrons."}, "notes": ["Sites are numbered by element in the order of the structure's list, and are given only where an element's atoms differ by 0.05 e or more.", "A Bader charge is not an oxidation state: in a salt it's usually smaller, and in an alloy it also counts how the atoms share the space.", "Our own script averages the atoms' charges, and gives any maximum of the density on a bond between two like atoms of a non-metal or metalloid to those atoms.", "Electrons between the atoms, as in an electride, count as an atom's unless the density has a maximum there.", "The values leave out spin–orbit coupling."], "values": {"mean_charges_e": {"Mg": 1.34, "Hf": 0.91, "In": -0.91, "N": -2.03}, "charges_of_unlike_sites_e": {"Hf1": 1.46, "Hf2": 0.35}, "mean_basin_volumes_Å3": {"Mg": 8.3, "Hf": 19.4, "In": 25.6, "N": 12.0}, "electrons_outside_the_atoms_per_formula_unit": 0.02}, "structure": {"cell": {"a": 3.234, "c": 14.999}, "sites": [["Mg", "1a", 0, 0, 0], ["Hf", "2g", 0, 0, 0.3366], ["Hf", "2h", "1/3", "2/3", 0.1713], ["In", "1d", "1/3", "2/3", 0.5], ["N", "2i", "2/3", "1/3", 0.2538]], "relaxed_in": "r²SCAN", "starting_structure": "a calculated one from the Open Quantum Materials Database"}, "ground_state": {"method": "r²SCAN", "program": "our DFT code", "energy_above_hull_meV_per_atom": 53, "magnetic_order": "none"}, "notes_on_the_results": {"notes": ["The density has maxima away from the nuclei, whose 0.02 electrons per formula unit belong to no atom."]}, "run_times": {"this_property": ["Our DFT code, r²SCAN single point with Bader charges (8 atoms, 900 k-points): 41 s on 4 vCPUs (AMD EPYC)."]}}